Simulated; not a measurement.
{"series": "Binding of H₂PO₄⁻, to give Zn(II) with n × phosphate, at a net charge of +2 − n", "what_changes": "the number of ligands, n", "about": "These values are gathered from the members' own records, and the series may have further members that aren't given here. A pair of members is compared in the methods that have both. The methods disagree on it if two put it in opposite orders, each by more than any stated margin, and it's otherwise too close to tell if one is within that margin. Signs are counted likewise. A percentage is null where the mean size is within the margin. Agreement between methods doesn't show that they're right.", "quantities": [{"quantity": "log₁₀ K of binding, with 12 outer waters", "methods_and_checks": ["Single points in def2-TZVPD and SMD water, with any CCSD(T) in a local approximation (DLPNO) and near its basis limit, on B3LYP-D4's structures and vibrations of the lowest forms that a learned potential proposed, at 25 °C. Any CCSD(T) has ωB97M-V's outer waters. All methods share their arrangements, which scatter by about 6 kJ/mol a solute, so small differences between members may be chance. Against 553 binding constants that were measured, or follow from measured constants, ωB97M-V's values with 12 outer waters were 2.5 powers of ten off on average (50% of their mean size), with a mean error of +1.8. The other methods' average misses were: PBE0-D3(BJ) 3.3, r²SCAN-D4 2.9, CCSD(T) 2.5 (on 131). Between like-charged cases that differ only in the ion or the ligand, the 2741 changes were off by 67% of their measured mean size, and 92% of the 1754 of a power of ten or more had the right sign. Within one oxidation state, the 2708 changes were off by 67% of their measured mean size, and 92% of the 1736 of a power of ten or more had the right sign. The check of ωB97M-V, whose marks were 2 powers of ten, 50% and 85%, was missed."], "members": [{"member": "n = 1", "note": "[Zn(H₂O)₆]²⁺ + H₂PO₄⁻ ⇌ [Zn(H₂PO₄)(H₂O)₅]⁺ + H₂O.", "ωB97M-V": 0.8, "PBE0-D3(BJ)": 1.6, "r²SCAN-D4": 0.5, "CCSD(T)": 0.9}, {"member": "n = 2", "note": "[Zn(H₂PO₄)(H₂O)₅]⁺ + H₂PO₄⁻ ⇌ [Zn(H₂PO₄)₂(H₂O)₃] + 2 H₂O.", "ωB97M-V": 0.1, "PBE0-D3(BJ)": 1.8, "r²SCAN-D4": 0.0}, {"member": "n = 3", "note": "[Zn(H₂PO₄)₂(H₂O)₃] + H₂PO₄⁻ ⇌ [Zn(H₂PO₄)₃(H₂O)₃]⁻.", "ωB97M-V": -1.0, "PBE0-D3(BJ)": -2.5, "r²SCAN-D4": -3.3}], "agreement": {"margin": 0.5, "all methods": {"on_each_member's_sign": {"agree": 1, "disagree": 0, "too_close_to_tell": 2}, "on_each_pair's_order": {"agree": 2, "disagree": 0, "too_close_to_tell": 1}}, "PBE0-D3(BJ) against ωB97M-V": {"on_each_member's_sign": {"agree": 2, "disagree": 0, "too_close_to_tell": 1}, "on_each_pair's_order": {"agree": 2, "disagree": 0, "too_close_to_tell": 1}, "mean_difference": 0.333, "mean_absolute_difference_as_percent_of_the_mean_size": 210.5, "mean_absolute_difference_in_changes_between_members_as_percent_of_their_mean_size": 177.8}, "r²SCAN-D4 against ωB97M-V": {"on_each_member's_sign": {"agree": 1, "disagree": 0, "too_close_to_tell": 2}, "on_each_pair's_order": {"agree": 2, "disagree": 0, "too_close_to_tell": 1}, "mean_difference": -0.9, "mean_absolute_difference_as_percent_of_the_mean_size": 142.1, "mean_absolute_difference_in_changes_between_members_as_percent_of_their_mean_size": 122.2}}}, {"quantity": "log₁₀ K of binding, with no outer waters", "methods_and_checks": ["Single points in def2-TZVPD and SMD water, with any CCSD(T) in a local approximation (DLPNO) and near its basis limit, on B3LYP-D4's structures and vibrations of the lowest forms that a learned potential proposed, at 25 °C. Each species' form was chosen by ωB97M-V, allowing for outer waters, and so needn't be its lowest without them, or in another method. Against 553 binding constants that were measured, or follow from measured constants, ωB97M-V's values with no outer waters were 9.3 powers of ten off on average (185% of their mean size), with a mean error of +9.3. The other methods' average misses were: PBE0-D3(BJ) 10.0, r²SCAN-D4 10.1, LC-ωPBE-D3(BJ) 10.4, CCSD(T) 9.1 (on 188). Between like-charged cases that differ only in the ion or the ligand, the 2741 changes were off by 121% of their measured mean size, and 93% of the 1754 of a power of ten or more had the right sign. Within one oxidation state, the 2708 changes were off by 120% of their measured mean size, and 93% of the 1736 of a power of ten or more had the right sign. The check of ωB97M-V, whose marks were 2 powers of ten, 50% and 85%, was missed."], "members": [{"member": "n = 1", "note": "[Zn(H₂O)₆]²⁺ + H₂PO₄⁻ ⇌ [Zn(H₂PO₄)(H₂O)₅]⁺ + H₂O.", "ωB97M-V": 5.1, "PBE0-D3(BJ)": 5.4, "r²SCAN-D4": 5.6, "LC-ωPBE-D3(BJ)": 5.1, "CCSD(T)": 5.2}, {"member": "n = 2", "note": "[Zn(H₂PO₄)(H₂O)₅]⁺ + H₂PO₄⁻ ⇌ [Zn(H₂PO₄)₂(H₂O)₃] + 2 H₂O.", "ωB97M-V": 5.3, "PBE0-D3(BJ)": 6.6, "r²SCAN-D4": 5.8, "LC-ωPBE-D3(BJ)": 7.1}, {"member": "n = 3", "note": "[Zn(H₂PO₄)₂(H₂O)₃] + H₂PO₄⁻ ⇌ [Zn(H₂PO₄)₃(H₂O)₃]⁻.", "ωB97M-V": 3.6, "PBE0-D3(BJ)": 3.4, "r²SCAN-D4": 4.6, "LC-ωPBE-D3(BJ)": 3.0}], "agreement": {"margin": 0.5, "all methods": {"on_each_member's_sign": {"agree": 3, "disagree": 0}, "on_each_pair's_order": {"agree": 2, "disagree": 0, "too_close_to_tell": 1}}, "PBE0-D3(BJ) against ωB97M-V": {"on_each_member's_sign": {"agree": 3, "disagree": 0}, "on_each_pair's_order": {"agree": 2, "disagree": 0, "too_close_to_tell": 1}, "mean_difference": 0.467, "mean_absolute_difference_as_percent_of_the_mean_size": 12.9, "mean_absolute_difference_in_changes_between_members_as_percent_of_their_mean_size": 88.2}, "r²SCAN-D4 against ωB97M-V": {"on_each_member's_sign": {"agree": 3, "disagree": 0}, "on_each_pair's_order": {"agree": 2, "disagree": 0, "too_close_to_tell": 1}, "mean_difference": 0.667, "mean_absolute_difference_as_percent_of_the_mean_size": 14.3, "mean_absolute_difference_in_changes_between_members_as_percent_of_their_mean_size": 29.4}, "LC-ωPBE-D3(BJ) against ωB97M-V": {"on_each_member's_sign": {"agree": 3, "disagree": 0}, "on_each_pair's_order": {"agree": 2, "disagree": 0, "too_close_to_tell": 1}, "mean_difference": 0.4, "mean_absolute_difference_as_percent_of_the_mean_size": 17.1, "mean_absolute_difference_in_changes_between_members_as_percent_of_their_mean_size": 141.2}}}, {"quantity": "the product's shortest bond from the centre to that ligand, in Å", "methods_and_checks": ["B3LYP-D4 in C-PCM water, with no outer waters. Each species' form was chosen by ωB97M-V, allowing for outer waters, and so needn't be its lowest without them, or in another method."], "members": [{"member": "n = 1", "note": "In [Zn(H₂PO₄)(H₂O)₅]⁺.", "B3LYP-D4": 2.057}, {"member": "n = 2", "note": "In [Zn(H₂PO₄)₂(H₂O)₃].", "B3LYP-D4": 1.985}, {"member": "n = 3", "note": "In [Zn(H₂PO₄)₃(H₂O)₃]⁻.", "B3LYP-D4": 2.061}]}]}